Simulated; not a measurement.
{"formula": "MnIrP", "space_group": "Pnma", "property": "magnetic ground state among collinear orders", "method": {"name": "r²SCAN", "program": "dft", "known_error": "On metals of V to Ni other than oxides and halides in our tests, it told rightly whether a magnet has a net moment or is an antiferromagnet in 82 of 96, made strong magnets' net moments 14% too large on average, and gave moments to 13 of 22 that have no magnetic order. Its competing phases and elements may have used any of our builds. Put on one zero, their energies agreed within 0.13 meV per atom in nine of ten, but about one magnetic run in fifty ended in another state."}, "notes": ["The moments are spins alone, and a site's is that within a sphere whose radius is about 0.4 of its atom's shortest bond.", "The values with spin–orbit coupling rest on a further run, with no atom moved and the spins started along c. All the others leave it out.", "Moments that are too large can reverse the polarisation's sign, as they do in iron.", "In our tests r²SCAN made most magnetic metals' net moments too large, a few by over half. A weak moment can be several times too large, and even a large one may not be real.", "r²SCAN's large moments on Mn made several metals' volumes over 5% too large in our tests."], "caution": "Some of these results are doubtful; see the notes after them.", "structure": {"cell": {"a": 6.274, "b": 3.756, "c": 6.993}, "sites": [["Mn", "4c", 0.0287, 0.25, 0.1667], ["Ir", "4c", 0.1516, 0.25, 0.5643], ["P", "4c", 0.2639, 0.25, 0.8777]], "relaxed_in": "r²SCAN", "starting_structure": "a calculated one from the Open Quantum Materials Database"}, "values": {"magnetic_order": "ferromagnetic", "kind_of_order_is_decided_in_this_method": true, "net_moment_μB_per_formula_unit": 3.55, "magnetisation_T": 1.01, "site_moments_μB": {"Mn": 3.66, "Ir": -0.03, "P": -0.08}, "spin_polarisation_at_fermi_level_percent": -2, "with_spin_orbit": {"sizes_of_spin_moments_μB": {"Mn": 3.66}, "net_spin_moment_μB_per_formula_unit": 3.55}, "without_it_on_the_same_k_points": {"sizes_of_spin_moments_μB": {"Mn": 3.66}, "net_spin_moment_μB_per_formula_unit": 3.54}, "list_of_orders": [{"order": "parallel spins", "energy_meV_per_magnetic_atom": 0}, {"order": "spins opposed in none of the Mn–Mn pairs at 3.02 Å, half at 3.35 Å and 3/4 at 6.62 Å", "energy_meV_per_magnetic_atom": 54}, {"order": "spins opposed in half of the Mn–Mn pairs at 3.02 Å, all at 3.35 Å and 1/4 at 6.62 Å", "energy_meV_per_magnetic_atom": 91}, {"order": "spins opposed in all of the Mn–Mn pairs at 3.02 Å, half at 3.35 Å and 1/4 at 6.62 Å", "energy_meV_per_magnetic_atom": 99}]}, "ground_state": {"method": "r²SCAN", "program": "dft", "energy_above_hull_meV_per_atom": 15}, "notes_on_the_results": {"notes": ["By their coarse meshes of k-points, the list's energies can be several meV off.", "The polarisation is averaged over about 0.1 eV, and is negative since it favours the minority spin.", "This is the lowest state found from 13 collinear starts. The list's distances and energies, per Mn, are from rougher runs with fewer k-points, on the structure relaxed from parallel spins. With the two compared states relaxed and with the full k-points, the best other state lies 51 meV per Mn higher. The list leaves out further states, from +106 up."]}}